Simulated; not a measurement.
{"formula": "CaAu2", "space_group": "Imma", "property": "electron–phonon coupling and superconductivity", "method": {"name": "Harmonic phonons and their coupling to the electrons by linear response in r²SCAN, without spin–orbit coupling, and then the isotropic Eliashberg equations, with an assumed μ* of 0.13, the conventional value (arXiv:cond-mat/9604124), which we take at the phonons' root mean square energy", "program": "dft", "known_error": "In our tests on 39 superconductors it gave 0.3 to 5.5 times the measured transition temperature, and typically 1.3 times, on 20 its λ was typically 1.5 times the value inferred from experiment, and a few metals that hardly superconduct, or don't, got transitions of up to 12 K."}, "notes": ["The mesh of phonons stands for a supercell 12 Å wide. The electrons' smearing of 0.4 eV, with which the phonons were calculated, can hide a weak charge-density wave. For the sums over the Fermi surface, the phonons and their coupling were interpolated onto a much denser mesh.", "Spin–orbit coupling is left out, which may matter with Au.", "A transition temperature of zero means that none was found down to 0.1 K."], "caution": "The crystal's structure or ground state is in some doubt; see the notes after the results.", "structure": {"cell": {"a": 4.599, "b": 7.076, "c": 8.244}, "sites": [["Ca", "4e", 0, 0.25, 0.0423], ["Au", "8h", 0, 0.04, 0.6608]], "relaxed_in": "r²SCAN", "starting_structure": "a measured one from the Crystallography Open Database"}, "values": {"electron_phonon_coupling_lambda": 0.33, "lambda_by_the_element_that_moves": {"Ca": 0.05, "Au": 0.28}, "three_lowest_branches_share_of_lambda_percent": 40, "most_strongly_coupled_share_of_the_zone_that_gives_half_of_lambda_percent": 44, "superconducting_temperature_K": 0.0, "superconducting_temperature_at_other_mu_star_K": {"0.10": 0, "0.16": 0}, "superconducting_temperature_anisotropic_K": 0.0, "sommerfeld_coefficient_with_phonon_enhancement_mJ_per_K2_per_mol_of_formula_units": 2.9, "states_of_both_spins_at_fermi_level_per_eV_per_atom": 0.31, "plasma_energy_eV": 5.4, "root_mean_square_fermi_speed_1e6_m_per_s": 0.9, "coupling_weighted_logarithmic_mean_phonon_energy_meV": 6.2, "coupling_weighted_root_mean_square_phonon_energy_meV": 9.7, "lambda_times_mean_square_phonon_energy_meV2": 31, "phonon_energy_below_which_half_of_lambda_lies_meV": 5.6, "highest_phonon_energy_meV": 26}, "ground_state": {"method": "r²SCAN", "program": "dft", "energy_above_hull_meV_per_atom": 0, "magnetic_order": "none"}, "notes_on_the_results": {"notes": ["With an eighth of the points on the mesh for the Fermi surface, λ comes out 1% higher. The full mesh's density of states is within 3% of the converged one. The phonons' own mesh wasn't refined. At q = (0, 0.5, 0.5) and q = (0.5, 0, 0.5) in the reciprocal axes of the cell that is given, where a distortion would double the primitive cell, the phonons are merely interpolated, so an instability there could be missed.", "The remaining notes are on the crystal's structure and ground state.", "Learned potentials relaxed some other structures of this formula and put them higher, and DFT didn't calculate them, so one may still be lower."]}, "run_times": {"this_property": ["r²SCAN single point, 2 runs (6 atoms): 5 s (75 k-points) and 14 s (648 k-points) on 4 vCPUs (AMD EPYC).", "r²SCAN relaxation (6 atoms, 288 k-points, 5 steps): 15 s on 4 vCPUs (AMD EPYC).", "r²SCAN DFPT electron–phonon coupling with its ground state, Boltzmann resistivity and Eliashberg equations (6 atoms, 432 k-points, 16-point q-mesh, 8,192-point fine k- and q-mesh): 26 min on 60 vCPUs (Intel Xeon).", "Together these used 26 vCPU-hours."]}}